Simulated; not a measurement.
{"formula": "Na2TiWO6", "space_group": "P4mm", "property": "effective masses", "method": {"name": "r²SCAN without spin–orbit coupling or phonons, as the bare bands' conductivity masses, averaged over each edge's carriers at 300 K", "program": "The DFT code and BoltzTraP2 26.3.1", "known_error": "In our tests against HSE06 with spin–orbit coupling, r²SCAN's mean masses were 8% off for the electrons of 12 semiconductors and 13% off for the holes of nine, which were mostly too light."}, "notes": ["A carrier's mass is the harmonic mean over directions.", "The distance to the next band is the least at one k-point, among the states within 0.1 eV of the edge.", "Values are capped at 50 mₑ. A heavier mass is only rough, and the interpolation's noise can make it far too light.", "The remaining notes are on the crystal's structure and ground state.", "The gap in r²SCAN is typically 20 to 30% too narrow, by our tests."], "structure": {"cell": {"a": 5.42, "c": 3.96}, "sites": [["Na", "2c", 0.5, 0, 0], ["Ti", "1a", 0, 0, 0.5217], ["W", "1b", 0.5, 0.5, 0.5221], ["O", "1a", 0, 0, 0.0795], ["O", "1b", 0.5, 0.5, 0.066], ["O", "4d", 0.2555, 0.2555, 0.5758]], "relaxed_in": "r²SCAN", "starting_structure": "a calculated one from the Alexandria database"}, "values": {"electron_mass_mₑ": 0.5, "electron_masses_by_direction_mₑ": {"in the ab plane": 0.34, "along c": 36}, "electron_density_of_states_mass_mₑ": 1.4, "effective_density_of_conduction_states_at_300_K_per_cm3": 4e+19, "conduction_bottom_at": "Γ", "distance_to_the_next_conduction_band_eV": 0.8, "hole_mass_mₑ": 1.7, "hole_masses_by_direction_mₑ": {"in the ab plane": 1.1, "along c": "over 50"}, "hole_density_of_states_mass_mₑ": 4.4, "effective_density_of_valence_states_at_300_K_per_cm3": 2.3e+20, "valence_top_at": "Z", "distance_to_the_next_valence_band_eV": 0.16}, "ground_state": {"method": "r²SCAN", "program": "dft", "energy_above_hull_meV_per_atom": 38, "magnetic_order": "none"}, "notes_on_the_results": {"notes": ["Holes, whose edge lies at Z: 1.14 mₑ in the ab plane and 460 along c, with a harmonic mean of 1.71. Their density-of-states mass, with all bands and valleys, is 4.43 mₑ. At the edge's own wavevector, the next band lies 0.24 eV lower. Among the states within 0.1 eV of the edge, that vertical distance falls to about 0.16 eV."]}, "run_times": {"this_property": ["r²SCAN single point with band energies, 2 runs (10 atoms, 72 k-points): 13 s (bands at 58 k-points) and 25 s (bands at 183 k-points) on 4 vCPUs (Intel Xeon).", "r²SCAN single point with band energies, 4 runs (10 atoms, 72 k-points): from 11 s (bands at 245 k-points) to 14 s (bands at 244 k-points) on 16 vCPUs (Intel Xeon), summing to 49 s.", "BoltzTraP2, band interpolation and Boltzmann transport (10 atoms, 4 bands, 706 irreducible k-points): 37 s on 4 vCPUs (AMD EPYC).", "Together these used 18 vCPU-minutes."]}}